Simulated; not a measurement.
{"series": "the O vacancy + H₂ → 2 H on its cations, at the vacancy that O227 leaves in a stack of monoclinic HfO₂(001) on amorphous SiO₂, and in stacks of the same bonding, by the share of Zr among Hf and Zr", "what_changes": "the share of Zr among Hf and Zr", "about": "These values are gathered from the members' own records, and the series may have further members that aren't given here. A pair of members is compared in the methods that have both. The methods disagree on it if two put it in opposite orders, each by more than any stated margin, and it's otherwise too close to tell if one is within that margin. Signs are counted likewise. A percentage is null where the mean size is within the margin. Agreement between methods doesn't show that they're right.", "quantities": [{"quantity": "the barrier from the start, in eV", "methods_and_checks": ["Plane-wave PAW DFT, with waves that fade out about a cutoff of 510 eV and end at 561, the one k-point (¼, ¼, ¼) and 0.01 eV of Gaussian smearing. A learned potential proposed each route, and r²SCAN and HSE06 each relaxed its ends and its elastic band, unless a member's note says otherwise. The other hybrids are single points on HSE06's path, and the other functionals on r²SCAN's. Each member has its own lowest route, so the partner atoms can differ, as well as what the series changes. A route has a start and an end. Each is this route's own local minimum, with the reactants or the products side by side, and their lowest form can lie well under it. A site alone was relaxed once from the clean stack's structure, with no search for lower forms. Against 10 measured activation energies of H₂'s reaction with dangling bonds and of the H's loss, with zero-point terms, HSE06 was 0.35 eV off on average (16% of their size). That missed our marks, but beat predicting no change between like cases. The others' mean misses were: HISS 0.36 eV (17%), r²SCAN 0.39 eV (18%). At the Si and Ge of a channel, its barriers counted from H₂ in the gas were on average 0.33 eV too low (21%), and its energies to free an H atom 0.48 eV too high (18%). Some of the measured barriers count from H₂ dissolved in the oxide, which could move that first error by 0.1 eV (6%) either way. Those are all in Si, SiGe, SiC or SiO₂, and no other material's, passivant's or step's energy was checked."], "members": [{"member": "0%: a vacancy of O, with monoclinic HfO₂", "HSE06": 0.82, "HISS": 0.85, "r²SCAN": 0.74, "r²SCAN+rVV10": 0.73, "RPBE": 1.05}, {"member": "100%: a vacancy of O, with monoclinic ZrO₂", "HSE06": 0.7, "r²SCAN": 0.63, "r²SCAN+rVV10": 0.62, "RPBE": 0.93}]}, {"quantity": "the reverse barrier, in eV", "methods_and_checks": ["Plane-wave PAW DFT, with waves that fade out about a cutoff of 510 eV and end at 561, the one k-point (¼, ¼, ¼) and 0.01 eV of Gaussian smearing. A learned potential proposed each route, and r²SCAN and HSE06 each relaxed its ends and its elastic band, unless a member's note says otherwise. The other hybrids are single points on HSE06's path, and the other functionals on r²SCAN's. Each member has its own lowest route, so the partner atoms can differ, as well as what the series changes. A route has a start and an end. Each is this route's own local minimum, with the reactants or the products side by side, and their lowest form can lie well under it. A site alone was relaxed once from the clean stack's structure, with no search for lower forms. Against 10 measured activation energies of H₂'s reaction with dangling bonds and of the H's loss, with zero-point terms, HSE06 was 0.35 eV off on average (16% of their size). That missed our marks, but beat predicting no change between like cases. The others' mean misses were: HISS 0.36 eV (17%), r²SCAN 0.39 eV (18%). At the Si and Ge of a channel, its barriers counted from H₂ in the gas were on average 0.33 eV too low (21%), and its energies to free an H atom 0.48 eV too high (18%). Some of the measured barriers count from H₂ dissolved in the oxide, which could move that first error by 0.1 eV (6%) either way. Those are all in Si, SiGe, SiC or SiO₂, and no other material's, passivant's or step's energy was checked."], "members": [{"member": "0%: a vacancy of O, with monoclinic HfO₂", "HSE06": 1.7, "HISS": 1.94, "r²SCAN": 1.66, "r²SCAN+rVV10": 1.63, "RPBE": 1.42}, {"member": "100%: a vacancy of O, with monoclinic ZrO₂", "HSE06": 1.66, "HISS": 1.9, "r²SCAN": 1.6, "r²SCAN+rVV10": 1.58, "RPBE": 1.38}], "agreement": {"margin": 0.05, "all methods": {"on_each_member's_sign": {"agree": 2, "disagree": 0}, "on_each_pair's_order": {"agree": 0, "disagree": 0, "too_close_to_tell": 1}}, "HISS against HSE06": {"on_each_member's_sign": {"agree": 2, "disagree": 0}, "on_each_pair's_order": {"agree": 0, "disagree": 0, "too_close_to_tell": 1}, "mean_difference": 0.24, "mean_absolute_difference_as_percent_of_the_mean_size": 14.3, "mean_absolute_difference_in_changes_between_members_as_percent_of_their_mean_size": null}, "r²SCAN against HSE06": {"on_each_member's_sign": {"agree": 2, "disagree": 0}, "on_each_pair's_order": {"agree": 0, "disagree": 0, "too_close_to_tell": 1}, "mean_difference": -0.05, "mean_absolute_difference_as_percent_of_the_mean_size": 3.0, "mean_absolute_difference_in_changes_between_members_as_percent_of_their_mean_size": null}, "r²SCAN+rVV10 against HSE06": {"on_each_member's_sign": {"agree": 2, "disagree": 0}, "on_each_pair's_order": {"agree": 0, "disagree": 0, "too_close_to_tell": 1}, "mean_difference": -0.075, "mean_absolute_difference_as_percent_of_the_mean_size": 4.5, "mean_absolute_difference_in_changes_between_members_as_percent_of_their_mean_size": null}, "RPBE against HSE06": {"on_each_member's_sign": {"agree": 2, "disagree": 0}, "on_each_pair's_order": {"agree": 0, "disagree": 0, "too_close_to_tell": 1}, "mean_difference": -0.28, "mean_absolute_difference_as_percent_of_the_mean_size": 16.7, "mean_absolute_difference_in_changes_between_members_as_percent_of_their_mean_size": null}}}, {"quantity": "the reaction energy, in eV", "methods_and_checks": ["Plane-wave PAW DFT, with waves that fade out about a cutoff of 510 eV and end at 561, the one k-point (¼, ¼, ¼) and 0.01 eV of Gaussian smearing. A learned potential proposed each route, and r²SCAN and HSE06 each relaxed its ends and its elastic band, unless a member's note says otherwise. The other hybrids are single points on HSE06's path, and the other functionals on r²SCAN's. Each member has its own lowest route, so the partner atoms can differ, as well as what the series changes. A route has a start and an end. Each is this route's own local minimum, with the reactants or the products side by side, and their lowest form can lie well under it. A site alone was relaxed once from the clean stack's structure, with no search for lower forms. Against 10 measured activation energies of H₂'s reaction with dangling bonds and of the H's loss, with zero-point terms, HSE06 was 0.35 eV off on average (16% of their size). That missed our marks, but beat predicting no change between like cases. The others' mean misses were: HISS 0.36 eV (17%), r²SCAN 0.39 eV (18%). At the Si and Ge of a channel, its barriers counted from H₂ in the gas were on average 0.33 eV too low (21%), and its energies to free an H atom 0.48 eV too high (18%). Some of the measured barriers count from H₂ dissolved in the oxide, which could move that first error by 0.1 eV (6%) either way. Those are all in Si, SiGe, SiC or SiO₂, and no other material's, passivant's or step's energy was checked."], "members": [{"member": "0%: a vacancy of O, with monoclinic HfO₂", "HSE06": -0.88, "HISS": -1.09, "r²SCAN": -0.91, "r²SCAN+rVV10": -0.9, "RPBE": -0.37}, {"member": "100%: a vacancy of O, with monoclinic ZrO₂", "HSE06": -0.97, "HISS": -1.18, "r²SCAN": -0.98, "r²SCAN+rVV10": -0.96, "RPBE": -0.45}], "agreement": {"margin": 0.05, "all methods": {"on_each_member's_sign": {"agree": 2, "disagree": 0}, "on_each_pair's_order": {"agree": 1, "disagree": 0}}, "HISS against HSE06": {"on_each_member's_sign": {"agree": 2, "disagree": 0}, "on_each_pair's_order": {"agree": 1, "disagree": 0}, "mean_difference": -0.21, "mean_absolute_difference_as_percent_of_the_mean_size": 22.7, "mean_absolute_difference_in_changes_between_members_as_percent_of_their_mean_size": 0.0}, "r²SCAN against HSE06": {"on_each_member's_sign": {"agree": 2, "disagree": 0}, "on_each_pair's_order": {"agree": 1, "disagree": 0}, "mean_difference": -0.02, "mean_absolute_difference_as_percent_of_the_mean_size": 2.2, "mean_absolute_difference_in_changes_between_members_as_percent_of_their_mean_size": 22.2}, "r²SCAN+rVV10 against HSE06": {"on_each_member's_sign": {"agree": 2, "disagree": 0}, "on_each_pair's_order": {"agree": 1, "disagree": 0}, "mean_difference": -0.005, "mean_absolute_difference_as_percent_of_the_mean_size": 1.6, "mean_absolute_difference_in_changes_between_members_as_percent_of_their_mean_size": 33.3}, "RPBE against HSE06": {"on_each_member's_sign": {"agree": 2, "disagree": 0}, "on_each_pair's_order": {"agree": 1, "disagree": 0}, "mean_difference": 0.515, "mean_absolute_difference_as_percent_of_the_mean_size": 55.7, "mean_absolute_difference_in_changes_between_members_as_percent_of_their_mean_size": 11.1}}}, {"quantity": "the top's height over the separated reactants, with the site neutral, any molecule in the gas and any carrier at the band edge of the material that each member names, in eV", "methods_and_checks": ["Plane-wave PAW DFT, with waves that fade out about a cutoff of 510 eV and end at 561, the one k-point (¼, ¼, ¼) and 0.01 eV of Gaussian smearing. A learned potential proposed each route, and r²SCAN and HSE06 each relaxed its ends and its elastic band, unless a member's note says otherwise. The other hybrids are single points on HSE06's path, and the other functionals on r²SCAN's. Each member has its own lowest route, so the partner atoms can differ, as well as what the series changes. A route has a start and an end. Each is this route's own local minimum, with the reactants or the products side by side, and their lowest form can lie well under it. A site alone was relaxed once from the clean stack's structure, with no search for lower forms. Against 10 measured activation energies of H₂'s reaction with dangling bonds and of the H's loss, with zero-point terms, HSE06 was 0.35 eV off on average (16% of their size). That missed our marks, but beat predicting no change between like cases. The others' mean misses were: HISS 0.36 eV (17%), r²SCAN 0.39 eV (18%). At the Si and Ge of a channel, its barriers counted from H₂ in the gas were on average 0.33 eV too low (21%), and its energies to free an H atom 0.48 eV too high (18%). Some of the measured barriers count from H₂ dissolved in the oxide, which could move that first error by 0.1 eV (6%) either way. Those are all in Si, SiGe, SiC or SiO₂, and no other material's, passivant's or step's energy was checked."], "members": [{"member": "0%: a vacancy of O, with monoclinic HfO₂", "HSE06": 0.84, "HISS": 0.85, "r²SCAN+rVV10": 0.62, "RPBE": 1.17}, {"member": "100%: a vacancy of O, with monoclinic ZrO₂", "r²SCAN": 0.6}]}]}